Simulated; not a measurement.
{"formula": "Na3WO4F", "space_group": "Pnma", "property": "relaxed structure and formation energy", "method": {"name": "r²SCAN", "program": "dft", "known_error": "On oxides and halides in our tests, it missed measured formation enthalpies by 0.07 eV per atom and volumes by 1% on average. Its competing phases and elements may have used any of our builds. Put on one zero, their energies agreed within 0.13 meV per atom in nine of ten, but about one magnetic run in fifty ended in another state."}, "notes": ["A learned potential took the relaxation's first steps, and DFT finished it. No distortion of lower symmetry was looked for, except any that an order of spins or orbitals brings, so the crystal may be unstable against one.", "The values with spin–orbit coupling rest on a further run, with no atom moved. All the others leave it out.", "The hull is built from a list of measured and predicted phases of these elements, in the same method. Most of those were relaxed by a learned potential and then loosely by DFT, which in a few left the potential's cell as it was.", "In our tests the cohesive energies of 22 transition metals missed by 0.4 eV per atom on average, and a compound carries its elements' errors in proportion.", "A label such as Na1 counts that element's sites, in the structure's order.", "The formation energy is relative to bcc Na, bcc W, O₂ molecules and F₂ molecules.", "Our list of phases has no other structure of this formula, so none was compared.", "In a wide-gap oxide of Ti, V, Nb, Ta, Mo or W, the gap in r²SCAN is typically 0 to 15% below the measured edge of absorption, by our tests."], "values": {"formation_energy_eV_per_atom": -2.456, "energy_above_hull_meV_per_atom": 19, "cohesive_energy_eV_per_atom": 5.06, "band_gap_eV": 5.24, "gap_is_direct": true, "least_direct_gap_eV": 5.24, "density_g_per_cm3": 4.17, "volume_Å3_per_atom": 14.85, "magnetic_order": "none", "formation_energy_with_spin_orbit_eV_per_atom": -2.451, "band_gap_with_spin_orbit_eV": 5.24, "least_direct_gap_with_spin_orbit_eV": 5.24, "dimensions_of_bonding": 3, "is_polar": false, "nearest_neighbours_Å": {"W–O": 1.78, "Na–F": 2.22}, "neighbours": {"Na1 and Na2": "2 F at 2.22 to 2.40 Å and 4 O at 2.34 to 2.70 Å", "W": "4 O (3 at 1.78 and 1 at 1.79 Å) [WO₄ tetrahedron]", "O1 and O3": "1 W at 1.78 Å and 3 Na at 2.34 to 2.43 Å", "O2": "1 W at 1.79 Å and 3 Na (1 at 2.57 and 2 at 2.70 Å)", "F": "6 Na at 2.22 to 2.40 Å"}, "shortest_distances_of_other_pairs_Å": {"Na–Na": 3.08, "Na–W": 3.65}, "lowest_mixture_of_other_formulas": [{"formula": "Na2WO4", "space_group": "Fd-3m", "share_of_atoms": 0.778, "formation_energy_eV_per_atom": -2.339, "structure_is_from": "the Materials Project"}, {"formula": "NaF", "space_group": "Fm-3m", "share_of_atoms": 0.222, "formation_energy_eV_per_atom": -2.951, "structure_is_from": "the Materials Project"}], "energy_above_that_mixture_meV_per_atom": 19}, "structure": {"cell": {"a": 5.551, "b": 7.505, "c": 12.834}, "sites": [["Na", "4c", 0.2252, 0.25, 0.1079], ["Na", "8d", 0.2234, 0.5414, 0.8199], ["W", "4c", 0.2091, 0.25, 0.5844], ["O", "4c", 0.3244, 0.25, 0.4553], ["O", "4c", 0.3872, 0.25, 0.9205], ["O", "8d", 0.1887, 0.5567, 0.1512], ["F", "4c", 0.0051, 0.25, 0.2686]], "relaxed_in": "r²SCAN", "before_relaxation": {"source": "a calculated one from the Materials Project", "space_group": "Pnma", "cell": {"a": 5.715, "b": 7.651, "c": 13.084}, "sites": [["Na", "4c", 0.2236, 0.25, 0.1077], ["Na", "8d", 0.2253, 0.5417, 0.8198], ["W", "4c", 0.2116, 0.25, 0.5843], ["O", "4c", 0.3264, 0.25, 0.455], ["O", "4c", 0.3925, 0.25, 0.9206], ["O", "8d", 0.1863, 0.5565, 0.1512], ["F", "4c", 0.0025, 0.25, 0.2696]]}}, "notes_on_the_results": {"notes": ["Through its 4 O and 2 F, Na1 shares faces with 4 Na, and corners with 6 Na (Na–F/O–Na 105 to 166°) and 4 W. Through its 4 O and 2 F, Na2 shares faces with 3 Na, edges with 2 Na, and corners with 5 Na (Na–F/O–Na 105 to 167°) and 4 W. Through its 4 O, W shares corners with 12 Na.", "The relaxed crystal is itself among the listed phases, one from the Materials Project, and the Materials Project or the COD lists a sample in its space group.", "No moments survive from a start with parallel spins.", "The band gap is direct, at Γ."]}, "run_times": {"relaxation_and_ground_state": ["The learned potential PET-MAD, first guess at the structure, which DFT may not use (36 atoms): 20 s on 4 vCPUs (Intel Xeon).", "r²SCAN single point, 2 runs (36 atoms): 16 s (12 k-points) and 44 s (16 k-points, spin-polarised) on 4 vCPUs (AMD EPYC).", "r²SCAN single point (36 atoms, 105 k-points): 12 s on 16 vCPUs (AMD EPYC).", "r²SCAN relaxation (36 atoms, 16 k-points, 5 steps): 12 s on 16 vCPUs (AMD EPYC).", "r²SCAN single point with band energies, 2 runs (36 atoms, 16 k-points): 13 s (bands at 15 k-points) and 23 s (bands at 58 k-points) on 16 vCPUs (AMD EPYC).", "r²SCAN+SOC single point with band energies (36 atoms, 12 k-points, bands at 12 k-points): 19 s on 16 vCPUs (AMD EPYC).", "Together these used 26 vCPU-minutes."]}}